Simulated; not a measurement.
{"formula": "LaNiB3O7", "space_group": "Cmme", "property": "electric field gradients and quadrupole couplings", "method": {"name": "r²SCAN+U (U = 2.4 eV on Ni)", "program": "our DFT code", "known_error": "In our tests on 74 crystals, none a known magnet or with a U, 83 quadrupole couplings lay typically 10% from the measured ones, but small ones can be far off, and in four salts with nearly degenerate d orbitals Fe's Mössbauer splittings were mostly 1.6 to 3 times too large."}, "notes": ["The gradients are for atoms at rest. Vzz is the tensor's principal value of largest size. A coupling is the size of eQVzz/h, for the isotope's tabulated quadrupole moment Q (Stone, IAEA, INDC(NDS)-0833, 2021). A site's number counts its element's sites in the structure's order.", "The gradient at Ni is less sure than the known error says. In our repeats of gradients over 0.3 × 10²¹ V/m² that passed our other checks, our DFT code's and VASP's sizes differed by over a quarter at 17 of 48 sites of Ni and 12 of 44 of Ir, against 4% of all others.", "The gradients are those of the magnetic state, whose order, uneven filling of the orbitals or slight distortion can give a site a gradient or an asymmetry that the structure's symmetry forbids. Where it makes a site's atoms differ, the largest is given. An NQR line leaves out the hyperfine field of that order, which would split it.", "The remaining notes are on the crystal's structure and ground state.", "In our tests on oxides of divalent Mn or Ni, the gap in r²SCAN with a U was mostly too narrow, by up to 1.8 eV.", "r²SCAN+U can choose the wrong magnetic order, or give one to a crystal that really has none."], "caution": "Some of these results are doubtful; see the notes after them.", "values": {"sites": {"La": {"Vzz_1e21_V_per_m2": -17.0, "asymmetry": 0.92, "isotope": "139La", "quadrupole_coupling_size_MHz": 84.6, "highest_NQR_line_MHz": 16.5}, "Ni": {"Vzz_1e21_V_per_m2": -7.19, "asymmetry": 0.01, "isotope": "61Ni", "quadrupole_coupling_size_MHz": 28.2, "highest_NQR_line_MHz": 14.1}, "B1": {"Vzz_1e21_V_per_m2": 0.24, "asymmetry": 0.6, "Vzz_axis": "along c", "isotope": "11B", "quadrupole_coupling_size_MHz": 0.236, "highest_NQR_line_MHz": 0.125}, "B2": {"Vzz_1e21_V_per_m2": -0.87, "asymmetry": 0.07, "Vzz_axis": "towards a neighbouring O", "isotope": "11B", "quadrupole_coupling_size_MHz": 0.854, "highest_NQR_line_MHz": 0.427}, "O1": {"Vzz_1e21_V_per_m2": 8.2, "asymmetry": 0.27, "isotope": "17O", "quadrupole_coupling_size_MHz": 5.07, "highest_NQR_line_MHz": 1.5}, "O2": {"Vzz_1e21_V_per_m2": 6.73, "asymmetry": 0.0, "isotope": "17O", "quadrupole_coupling_size_MHz": 4.16, "highest_NQR_line_MHz": 1.25}, "O3": {"Vzz_1e21_V_per_m2": 7.14, "asymmetry": 0.94, "isotope": "17O", "quadrupole_coupling_size_MHz": 4.42, "highest_NQR_line_MHz": 1.18}}}, "structure": {"cell": {"a": 8.032, "b": 11.842, "c": 4.605}, "sites": [["La", "4e", 0.25, 0.25, 0], ["Ni", "4c", 0, 0, 0], ["B", "4b", 0.25, 0, 0.5], ["B", "8m", 0, 0.135, 0.4598], ["O", "4g", 0, 0.25, 0.3258], ["O", "8m", 0, 0.1398, 0.7636], ["O", "16o", 0.1475, 0.0758, 0.3177]], "relaxed_in": "r²SCAN+U (U = 2.4 eV on Ni)", "starting_structure": "a calculated one from the Open Quantum Materials Database"}, "ground_state": {"method": "r²SCAN+U", "program": "our DFT code", "energy_above_hull_meV_per_atom": 0, "magnetic_order": "antiferromagnetic"}, "notes_on_the_results": {"notes": ["By Löwdin's projections, B1's p orbital along the axis of Vzz holds 0.58 electrons, and the two across it 0.59 each on average; B2's p orbital along the axis of Vzz holds 0.62 electrons, and the two across it 0.59 each on average. These counts move charge from anions to cations, so they compare only between sites with like neighbours, and to about 0.03 electron. In our tests an imbalance of under 0.2 electron followed the gradient poorly.", "Where the asymmetry is near 1, Vzz's sign and axis say little."]}, "run_times": {"this_property": ["Our DFT code, r²SCAN+U single point with electric field gradients (24 atoms, 192 k-points, spin-polarised): 56 s on 16 vCPUs (AMD EPYC).", "Our DFT code, r²SCAN+U single point (24 atoms, 192 k-points, spin-polarised): 39 s on 16 vCPUs (AMD EPYC).", "Together these used 25 vCPU-minutes."]}}